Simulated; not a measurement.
{"material": "monolayer ZrS₂ on Mo(100)", "family": "contacts to monolayer semiconductors", "design": {"channel": "ZrS2", "contact": "Mo", "face": "(100)"}, "system": "monolayer ZrS₂ on Mo(100)", "channel": "ZrS₂", "contact": "Mo", "contact_structure": "bcc", "contact_face": "(100)", "method": "One unstrained sheet on a slab of the contact, relaxed in r²SCAN+rVV10 by our DFT code, with 0.1 eV of Gaussian smearing, from a structure that the learned potential PET-MAD had chosen and relaxed. The free sheet's HSE06 band edges, with spin–orbit shifts from r²SCAN in VASP, are placed by the electrostatic potential at the sheet's innermost atoms. The values are the cells' weighted mean.", "check_against_measurements": {"summary": "Against published spectra of 18 monolayers on clean conductors (such as those of Bruix et al.), hole barriers were 0.20 eV off (root mean square, and 0.64 at worst), and the change from one channel to another 0.13 eV off, while three monolayer transistors' electron barriers (Xing et al. and Liu et al.) were 0.16 to 0.63 eV under the calculated ones. The change from one contact to another is much less sure: in those spectra it was 0.23 eV off, no better than predicting no change (0.20), and in devices, mostly of thicker flakes that were calculated as one sheet, it was 0.34 eV off against 0.42, a gain that rests on one laboratory's series, with only 5 of 14 large calculated changes measured at half their size or more. One more measured contact gave no result, as its relaxation didn't settle. A later comparison, with one spectrum each of MoSSe, WSSe, PtTe₂, phosphorene, arsenene and PbI₂ (such as that of Sakano et al.), was worse: their hole barriers were 0.38 eV off (0.73 for phosphorene), and a change of channel 0.41 eV, against 0.73 for predicting none. Beyond those, only the dichalcogenides of Mo and W, PtSe₂, InSe and GaSe were compared. The other properties, the metallic compounds and most of the other contacts weren't.", "properties": {"electron barrier": {"bar": "missed, with an error of 0.23 eV in a change of contact in spectra, against 0.20 for predicting no change, though it met the bar in devices and, over all the spectra, for a change of channel", "least_change_taken_as_resolved": "0.45 eV"}, "hole barrier": {"bar": "missed, with an error of 0.23 eV in a change of contact in spectra, against 0.20 for predicting no change, though it met the bar in devices and, over all the spectra, for a change of channel", "least_change_taken_as_resolved": "0.45 eV"}}, "failed": {"a barrier's change between two contacts, against spectra": "an error in a change of 0.23 eV, against a bar of 0.40 and 0.20 for predicting no change, though it beat that against devices"}}, "limits": "This is an ideal, clean and static contact to an undoped sheet, unlike a metal that is evaporated straight onto one. The free sheet's edges are moved rigidly, which leaves out the contact's screening of the gap and the mixing of their states. Barriers read from transistors can be far lower. Only pure Fe, Co and Ni have spin, and no charge density wave is looked for, though a contact's free top layer can relax into one. The sheet can shift one thin slab's work function by up to about 0.3 eV.", "caution": "Some of these results are doubtful; see the notes after them.", "definitions": "The electron barrier is the sheet's conduction edge less the Fermi level, and the hole barrier the Fermi level less its valence edge. The spacing is between the two facing planes of atoms. The work of separation parts the two without letting either relax.", "free_sheet": {"structure": "1T", "lattice_A": [3.678, 3.678], "ionisation_energy_eV": 7.059, "electron_affinity_eV": 5.073}, "values": {"electron_barrier_eV": 0.598, "hole_barrier_eV": 1.389, "work_function_of_slab_underside_eV": 3.92, "vacuum_level_change_on_adding_sheet_eV": 1.387, "rigid_work_of_separation_J_per_m2": 3.153, "spacing_between_outer_planes_A": 1.495}, "cells": [{"contact_thickness": "6 planes", "contact_strains": [0.0133, -0.025], "area_A2": 58.58, "weight": 0.5, "values": {"electron_barrier_eV": 0.551, "hole_barrier_eV": 1.435, "work_function_of_slab_underside_eV": 3.912, "vacuum_level_change_on_adding_sheet_eV": 1.345, "rigid_work_of_separation_J_per_m2": 3.069, "spacing_between_outer_planes_A": 1.517}, "largest_force_eV_per_A": 0.029, "structure_from_learned_potential": {"cell_A": [[-0.0, 6.371, 0.0], [-9.195, -3.185, 0.0], [0.0, 0.0, 26.449]], "symbols": ["Zr", "S", "S", "Zr", "S", "S", "Zr", "S", "S", "Zr", "S", "S", "Zr", "S", "S", "Mo", "Mo", "Mo", "Mo", "Mo", "Mo", "Mo", "Mo", "Mo", "Mo", "Mo", "Mo", "Mo", "Mo", "Mo", "Mo", "Mo", "Mo", "Mo", "Mo", "Mo", "Mo", "Mo", "Mo", "Mo", "Mo", "Mo", "Mo", "Mo", "Mo", "Mo", "Mo", "Mo", "Mo", "Mo", "Mo"], "positions_A": [[-13.141, 3.684, 17.64], [-13.103, 5.769, 19.178], [-11.094, 4.652, 16.142], [-9.476, 3.693, 18.044], [-9.626, 5.854, 19.316], [-7.662, 4.74, 16.194], [-11.379, 6.868, 17.638], [-11.417, 8.954, 19.18], [-9.33, 7.996, 16.535], [-5.854, 3.692, 18.044], [-5.698, 5.852, 19.317], [-4.234, 4.654, 16.138], [-7.662, 6.739, 17.985], [-7.664, 8.967, 19.449], [-5.995, 7.997, 16.535], [-0.024, 0.169, 14.806], [-3.091, -0.069, 14.725], [-6.151, 0.014, 14.761], [0.022, 3.198, 14.762], [-3.038, 3.111, 14.729], [-6.104, 3.354, 14.806], [-1.545, 4.751, 13.218], [-4.627, 4.769, 13.181], [-7.663, -1.59, 13.203], [-1.502, 1.584, 13.18], [-4.584, 1.565, 13.219], [-7.662, 1.577, 13.26], [-3.065, 3.185, 11.593], [-6.13, 3.185, 11.593], [0.0, 6.371, 11.593], [-3.065, 0.0, 11.593], [-6.13, 0.0, 11.593], [0.0, 3.185, 11.593], [-4.598, 1.593, 10.064], [-7.663, 1.593, 10.064], [-1.533, 4.778, 10.064], [-4.598, 4.778, 10.064], [-7.663, -1.593, 10.064], [-1.533, 1.593, 10.064], [-6.13, 0.0, 8.373], [0.0, 3.185, 8.373], [-3.065, 3.185, 8.373], [-6.13, 3.185, 8.373], [0.0, 6.371, 8.373], [-3.065, 0.0, 8.373], [-7.663, -1.593, 7.0], [-1.533, 1.593, 7.0], [-4.598, 1.593, 7.0], [-7.663, 1.593, 7.0], [-1.533, 4.778, 7.0], [-4.598, 4.778, 7.0]]}, "structure_after_dft": {"cell_A": [[-0.0, 6.371, 0.0], [-9.195, -3.185, 0.0], [0.0, 0.0, 26.449]], "symbols": ["Zr", "S", "S", "Zr", "S", "S", "Zr", "S", "S", "Zr", "S", "S", "Zr", "S", "S", "Mo", "Mo", "Mo", "Mo", "Mo", "Mo", "Mo", "Mo", "Mo", "Mo", "Mo", "Mo", "Mo", "Mo", "Mo", "Mo", "Mo", "Mo", "Mo", "Mo", "Mo", "Mo", "Mo", "Mo", "Mo", "Mo", "Mo", "Mo", "Mo", "Mo", "Mo", "Mo", "Mo", "Mo", "Mo", "Mo"], "positions_A": [[-13.169, 3.697, 17.558], [-13.078, 5.76, 19.134], [-11.07, 4.68, 16.106], [-9.562, 3.676, 18.017], [-9.628, 5.86, 19.249], [-7.668, 4.72, 16.203], [-11.367, 6.881, 17.564], [-11.462, 8.943, 19.137], [-9.325, 8.015, 16.48], [-5.782, 3.683, 18.012], [-5.709, 5.86, 19.253], [-4.269, 4.687, 16.095], [-7.667, 6.718, 17.882], [-7.668, 9.017, 19.338], [-6.015, 8.015, 16.477], [-0.009, 0.195, 14.769], [-3.059, -0.069, 14.71], [-6.138, -0.06, 14.786], [0.013, 3.139, 14.778], [-3.074, 3.11, 14.715], [-6.124, 3.385, 14.772], [-1.55, 4.753, 13.212], [-4.627, 4.775, 13.158], [-7.663, -1.574, 13.172], [-1.502, 1.591, 13.16], [-4.583, 1.568, 13.214], [-7.664, 1.585, 13.259], [-3.065, 3.185, 11.609], [-6.13, 3.185, 11.609], [0.0, 6.371, 11.609], [-3.065, 0.0, 11.609], [-6.13, 0.0, 11.609], [0.0, 3.185, 11.609], [-4.598, 1.593, 10.081], [-7.663, 1.593, 10.081], [-1.533, 4.778, 10.081], [-4.598, 4.778, 10.081], [-7.663, -1.593, 10.081], [-1.533, 1.593, 10.081], [-6.13, 0.0, 8.437], [0.0, 3.185, 8.437], [-3.065, 3.185, 8.437], [-6.13, 3.185, 8.437], [0.0, 6.371, 8.437], [-3.065, 0.0, 8.437], [-7.663, -1.593, 7.052], [-1.533, 1.593, 7.052], [-4.598, 1.593, 7.052], [-7.663, 1.593, 7.052], [-1.533, 4.778, 7.052], [-4.598, 4.778, 7.052]]}}, {"contact_thickness": "7 planes", "contact_strains": [0.0133, -0.025], "area_A2": 58.58, "weight": 0.5, "values": {"electron_barrier_eV": 0.644, "hole_barrier_eV": 1.342, "work_function_of_slab_underside_eV": 3.927, "vacuum_level_change_on_adding_sheet_eV": 1.43, "rigid_work_of_separation_J_per_m2": 3.236, "spacing_between_outer_planes_A": 1.473}, "largest_force_eV_per_A": 0.014, "structure_from_learned_potential": {"cell_A": [[-0.0, 6.371, 0.0], [-9.195, -3.185, 0.0], [0.0, 0.0, 28.038]], "symbols": ["Zr", "S", "S", "Zr", "S", "S", "Zr", "S", "S", "Zr", "S", "S", "Zr", "S", "S", "Mo", "Mo", "Mo", "Mo", "Mo", "Mo", "Mo", "Mo", "Mo", "Mo", "Mo", "Mo", "Mo", "Mo", "Mo", "Mo", "Mo", "Mo", "Mo", "Mo", "Mo", "Mo", "Mo", "Mo", "Mo", "Mo", "Mo", "Mo", "Mo", "Mo", "Mo", "Mo", "Mo", "Mo", "Mo", "Mo", "Mo", "Mo", "Mo", "Mo", "Mo", "Mo"], "positions_A": [[-13.143, 3.696, 19.216], [-13.098, 5.779, 20.758], [-11.082, 4.657, 17.718], [-9.474, 3.697, 19.635], [-9.628, 5.862, 20.899], [-7.662, 4.748, 17.773], [-11.377, 6.882, 19.215], [-11.421, 8.965, 20.76], [-9.324, 8.005, 18.119], [-5.852, 3.696, 19.633], [-5.694, 5.859, 20.9], [-4.244, 4.66, 17.713], [-7.662, 6.745, 19.572], [-7.662, 8.973, 21.038], [-6.0, 8.005, 18.118], [-0.026, 0.178, 16.406], [-3.089, -0.07, 16.325], [-6.152, 0.0, 16.372], [0.023, 3.186, 16.374], [-3.04, 3.11, 16.329], [-6.102, 3.361, 16.405], [-1.545, 4.753, 14.794], [-4.628, 4.77, 14.754], [-7.662, -1.591, 14.777], [-1.501, 1.586, 14.753], [-4.583, 1.568, 14.794], [-7.662, 1.576, 14.838], [-3.065, 3.185, 13.207], [-6.13, 3.185, 13.207], [0.0, 6.371, 13.207], [-3.065, 0.0, 13.207], [-6.13, 0.0, 13.207], [0.0, 3.185, 13.207], [-4.598, 1.593, 11.618], [-7.663, 1.593, 11.618], [-1.533, 4.778, 11.618], [-4.598, 4.778, 11.618], [-7.663, -1.593, 11.618], [-1.533, 1.593, 11.618], [-6.13, 0.0, 10.052], [0.0, 3.185, 10.052], [-3.065, 3.185, 10.052], [-6.13, 3.185, 10.052], [0.0, 6.371, 10.052], [-3.065, 0.0, 10.052], [-7.663, -1.593, 8.38], [-1.533, 1.593, 8.38], [-4.598, 1.593, 8.38], [-7.663, 1.593, 8.38], [-1.533, 4.778, 8.38], [-4.598, 4.778, 8.38], [0.0, 6.371, 7.0], [-3.065, 0.0, 7.0], [-6.13, 0.0, 7.0], [0.0, 3.185, 7.0], [-3.065, 3.185, 7.0], [-6.13, 3.185, 7.0]]}, "structure_after_dft": {"cell_A": [[-0.0, 6.371, 0.0], [-9.195, -3.185, 0.0], [0.0, 0.0, 28.038]], "symbols": ["Zr", "S", "S", "Zr", "S", "S", "Zr", "S", "S", "Zr", "S", "S", "Zr", "S", "S", "Mo", "Mo", "Mo", "Mo", "Mo", "Mo", "Mo", "Mo", "Mo", "Mo", "Mo", "Mo", "Mo", "Mo", "Mo", "Mo", "Mo", "Mo", "Mo", "Mo", "Mo", "Mo", "Mo", "Mo", "Mo", "Mo", "Mo", "Mo", "Mo", "Mo", "Mo", "Mo", "Mo", "Mo", "Mo", "Mo", "Mo", "Mo", "Mo", "Mo", "Mo", "Mo"], "positions_A": [[-13.167, 3.709, 19.12], [-13.062, 5.76, 20.71], [-11.03, 4.684, 17.668], [-9.557, 3.679, 19.615], [-9.63, 5.862, 20.832], [-7.666, 4.715, 17.799], [-11.363, 6.897, 19.119], [-11.465, 8.946, 20.712], [-9.312, 8.015, 18.059], [-5.771, 3.685, 19.61], [-5.699, 5.862, 20.836], [-4.302, 4.687, 17.663], [-7.664, 6.701, 19.452], [-7.662, 9.01, 20.921], [-6.019, 8.016, 18.057], [-0.029, 0.208, 16.387], [-3.052, -0.081, 16.318], [-6.128, -0.101, 16.431], [0.007, 3.095, 16.421], [-3.079, 3.105, 16.318], [-6.109, 3.389, 16.381], [-1.553, 4.753, 14.762], [-4.624, 4.77, 14.716], [-7.663, -1.593, 14.73], [-1.507, 1.589, 14.717], [-4.577, 1.566, 14.763], [-7.663, 1.569, 14.796], [-3.065, 3.185, 13.212], [-6.13, 3.185, 13.212], [0.0, 6.371, 13.212], [-3.065, 0.0, 13.212], [-6.13, 0.0, 13.212], [0.0, 3.185, 13.212], [-4.598, 1.593, 11.637], [-7.663, 1.593, 11.637], [-1.533, 4.778, 11.637], [-4.598, 4.778, 11.637], [-7.663, -1.593, 11.637], [-1.533, 1.593, 11.637], [-6.13, 0.0, 10.076], [0.0, 3.185, 10.076], [-3.065, 3.185, 10.076], [-6.13, 3.185, 10.076], [0.0, 6.371, 10.076], [-3.065, 0.0, 10.076], [-7.663, -1.593, 8.445], [-1.533, 1.593, 8.445], [-4.598, 1.593, 8.445], [-7.663, 1.593, 8.445], [-1.533, 4.778, 8.445], [-4.598, 4.778, 8.445], [0.0, 6.371, 7.062], [-3.065, 0.0, 7.062], [-6.13, 0.0, 7.062], [0.0, 3.185, 7.062], [-3.065, 3.185, 7.062], [-6.13, 3.185, 7.062]]}}], "notes_on_the_results": {"notes": ["a bond in the sheet has changed by over 10%, so the barriers only say where the free sheet's edges would lie"]}, "run_times": ["starting structure from the learned potential PET-MAD, 2 runs (51 to 57 atoms): 60 to 63 s each on 16 vCPUs (AMD EPYC).", "r²SCAN+rVV10 relaxation in our DFT code, 2 runs (51 to 57 atoms): 237 to 254 s each on 16 vCPUs (AMD EPYC, Intel Xeon).", "r²SCAN+rVV10 single point in our DFT code, 2 runs (51 to 57 atoms): 171 to 328 s each on 16 vCPUs (Intel Xeon).", "r²SCAN+rVV10 single points on the whole and its two parts in our DFT code, 2 runs (51 to 57 atoms): 331 to 381 s each on 16 vCPUs (Intel Xeon)."]}